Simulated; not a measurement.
{"formula": "La2IrAuC", "space_group": "P4/mmm", "property": "orbital make-up of the electronic states", "method": {"name": "r²SCAN, with Löwdin's projections of the states", "program": "our DFT code", "known_error": "In our tests on 61 crystals, our DFT code and VASP agreed within 0.05 eV on a centre and 1 point on a share nine times in ten, but another choice of orbitals often changes a share by 10 to 60% of itself, and typically moves a centre by 0.1 eV, or by 0.3 for an early metal's d and 0.7 for a metal's p."}, "notes": ["Our DFT code projects the states on free atoms' orbitals, made orthogonal by Löwdin's method, and our own script averages over energy, so counts and shares are approximate.", "A shell's centre is the mean energy of the middle 80% of its filled states, over all its element's atoms, and its marks are the means around their 10% and 90% points. Its count includes its share of the bonds, so a formally empty shell has one too.", "Energies are from the Fermi level, and states are counted down to −12 eV, or −17 for La 5d and C 2p. A shell may have gaps between its marks, so its centre is a mean and needn't be a level. Weight in a distant band can pull a mark far out, and the centre too.", "Densities of states are of both spins, and are converged to about 5%, except beside narrow peaks and in dips. Those at the Fermi level are averaged over about 0.1 eV, so beside a steep edge they take in its tail.", "The rest of the states lies in shells that aren't named, such as most elements' outer s, or in no orbital, as between the atoms. Most metals' empty p shells aren't projected on, so their neighbours' counts and shares take in part of that weight.", "The d shell of La is wide enough to take in part of the neighbours' states, so its weight in the filled states and at the Fermi level can be too high.", "The f shell of La is empty in the free atom, so its count is mixed in from other states, and its weight in the filled states and at the Fermi level depends much on the projection.", "These states are calculated without spin–orbit coupling, which would split Au 5d and Ir 5d."], "structure": {"cell": {"a": 5.382, "c": 3.853}, "sites": [["La", "2e", 0, 0.5, 0.5], ["Ir", "1a", 0, 0, 0], ["Au", "1c", 0.5, 0.5, 0], ["C", "1b", 0, 0, 0.5]], "relaxed_in": "r²SCAN", "starting_structure": "a calculated one from the Alexandria database"}, "values": {"filled_shells": {"La 5d": {"electrons_per_atom": 2.0, "centre_eV": -2.76, "lower_mark_eV": -6.1, "upper_mark_eV": -0.4}, "La 4f": {"electrons_per_atom": 0.2, "centre_eV": -2.34, "lower_mark_eV": -5.0, "upper_mark_eV": -0.3}, "Ir 5d": {"electrons_per_atom": 7.6, "centre_eV": -3.11, "lower_mark_eV": -5.5, "upper_mark_eV": -1.7}, "Au 5d": {"electrons_per_atom": 9.6, "centre_eV": -4.77, "lower_mark_eV": -5.0, "upper_mark_eV": -4.2}, "C 2p": {"electrons_per_atom": 3.2, "centre_eV": -3.71, "lower_mark_eV": -6.4, "upper_mark_eV": -1.2}}, "states_at_the_fermi_level_per_eV_per_atom": 0.41, "mean_states_per_eV_per_atom_in_ranges_from_the_fermi_level": {"−1.5 to 0 eV": 0.41, "−0.3 to 0 eV": 0.42, "0 to 0.3 eV": 0.41, "0 to 1.5 eV": 0.83}, "shares_at_the_fermi_level_percent": {"La 5d": 49, "Ir 5d": 13, "La 4f": 7, "C 2p": 5, "Au 5d": 3, "the rest": 23}, "states_at_the_fermi_level_per_eV_per_atom_of_its_element": {"La 5d": 0.51, "La 4f": 0.072, "Ir 5d": 0.27, "Au 5d": 0.059, "C 2p": 0.095}}, "ground_state": {"method": "r²SCAN", "program": "our DFT code", "energy_above_hull_meV_per_atom": 0, "magnetic_order": "none"}, "notes_on_the_results": {"notes": ["Within 1.5 eV of the Fermi level the density of states, per eV and atom and averaged over about 0.1 eV, is highest (1.44) at the upper end of that range. Within 1.5 eV of the Fermi level it is lowest (0.32) at −1.25 eV."]}, "run_times": {"this_property": ["Our DFT code, r²SCAN single point with density of states (5 atoms, 441 k-points, 2,448-point k-mesh for the density of states): 28 s on 4 vCPUs (AMD EPYC)."]}}